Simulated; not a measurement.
{"title": "The resistivity that dilute C adds to Al5Mo", "method": "Plane-wave PAW DFT in our DFT code, at 570 eV with a Fermi–Dirac smearing of 0.1 eV. In a small cell of 96 sites, r²SCAN relaxed each defect from one or more shaken starts with no symmetry, and the lowest end was searched for lower electronic and magnetic states in each functional but LAK, which is run without spin, and only where r²SCAN finds no moment. A moment that gains under 0.01 eV is dropped. That form, and up to two within 0.2 eV of it, were then relaxed with their symmetry held in a large cell of 192 sites at the crystal's own lattice, which chose between them. The resistivity is that of a lone defect in the infinite metal, to all orders in the large cell's self-consistent potential (on 3×3×3 k-points), and is averaged over its equivalent sites and orientations. One at.% is one defect for each 100 of the crystal's atoms. At the Al site 18e, a separate search in that small cell began with the guest in holes beside the empty site, or in the place of an unlike neighbour that had moved onto it. A few of its lowest new ends were further starts, and were ranked in the large cell too. One is taken if it's lower by about 0.02 eV or more. PBEsol, RPBE and LAK take the same structure, scaled to their own volume of the crystal. It's the cold, dilute limit, with no phonons, clusters or Kondo effect, and with no spin–orbit coupling unless that is named.", "our tests": "In our r²SCAN tests on about ten symmetric defects in six good metals, a denser mesh or a smearing of 0.04 eV changed the resistivity by at most 2%, and a cell of half the size by at most 4% (or 5% for one very weak scatterer). On 28 impurities' places, about twice as many fresh starts of the same kinds found nothing lower by more than about 0.01 eV, but other kinds of start often did. The functionals' spread is no bound on the error. Every guest between the sites also had a separate search, which began with it in a host atom's place. That found a lower form for about one in twelve, all in compounds, and their records give that form or tell of it. About half of all the guests between the sites also had a wider search in VASP, which led to a form lower than ours for about 4% of them, so some of the rest probably have one too. Where H, B, C, N, O, F, P, S, Cl or Ar stands for a host atom, it was also searched from farther off that site. That found a lower form or pair at about one site in five, as their records say. Other guests had that search only in a few roomy hosts. About 600 of the searched sites also had a wider search in VASP, which led to a still lower form or pair at about 4% of them, so some of the rest probably have one too.", "lab check": "This method passed its lab check on elemental metals. The main method differed from the measured residual resistivities of 67 solutes and vacancies, in 12 elemental metals, by 30% on average, where our limit for passing is 35%. The 6 vacancies were off by a factor of 1.6 on average (5 too high), and the 12 solutes in cobalt by a factor of 1.6 on average (11 too low). The worst was a magnetic solute, too low by a factor of 4.9 in r²SCAN, but within a quarter in three other functionals. The main method differed from 6 less certain values, among them Ru's only two, by a factor of 2.3 on average. We found no measurement for Rh, Ir or a compound.", "host": {"formula": "Al5Mo", "structure": "space group R-3c", "space group": "R-3c (167)", "a, b and c in r²SCAN, Å": [4.904, 4.904, 26.216]}, "defects": [{"defect": "C between the sites", "the added resistivity in the dilute limit, in µΩ·cm per at.%, as a mean over directions": {"r²SCAN": 23.1, "PBEsol": 23.9, "RPBE": 24.0, "LAK": 21.9}, "the methods' range, as % of their mean": 9, "that resistivity along each axis, in r²SCAN": {"a": 25.8, "c": 17.7}, "that resistivity from the small cell, in r²SCAN": {"relaxed": 24.4}, "the relaxed defect, in r²SCAN": {"nearest atoms' distances from it, Å (and those of their sites in the perfect crystal)": ["3 Al at 1.90 (1.68)", "2 Al at 1.97 (2.12)"], "largest move of a host atom, Å": 0.22, "swelling of the crystal at a fixed number of sites, Å³, from the stress": 11.5}, "search": {"starts": 8, "of which ended in this form": 2, "next lowest ends, in r²SCAN": [{"eV higher, in the large cell": 0.17, "nearest atoms": {"Al": 5, "Mo": 1}, "shortest distance, Å": 1.96}, {"eV higher, in the small cell": 0.88, "nearest atoms": {"Al": 4, "Mo": 1}, "shortest distance, Å": 1.91}]}}, {"defect": "C begun on the Al site 12c, with a host atom displaced", "the added resistivity in the dilute limit, in µΩ·cm per at.%, as a mean over directions": {"r²SCAN": 53.2, "PBEsol": 52.8, "RPBE": 53.4, "LAK": 53.6}, "the methods' range, as % of their mean": 2, "that resistivity along each axis, in r²SCAN": {"a": 58.3, "c": 43.1}, "that resistivity from the small cell, in r²SCAN": {"relaxed": 53.5, "with the host's atoms left on their sites": 57.5}, "the relaxed defect, in r²SCAN": {"nearest atoms' distances from it, Å (and those of their sites in the perfect crystal)": ["1 Al at 1.94 (1.89)", "1 Al at 1.96 (3.27)", "1 Al at 1.97 (1.88)", "1 Al at 2.04 (2.08)", "1 Al at 2.09 (2.13)", "1 Mo at 2.18 (2.09)"], "largest move of a host atom, Å": 2.52, "distance from the site's middle, Å": 1.78, "swelling of the crystal at a fixed number of sites, Å³, from the stress": 3.8}, "search": {"starts": 10, "of which ended in this form": 1, "next lowest ends, in r²SCAN": [{"eV higher, in the large cell": 0.03, "nearest atoms": {"Al": 4, "Mo": 1}, "shortest distance, Å": 1.95}, {"eV higher, in the small cell": 0.24, "nearest atoms": {"Al": 4, "Mo": 1}, "shortest distance, Å": 1.95}, {"eV higher, in the small cell": 2.02, "nearest atoms": {"Mo": 1, "Al": 3}, "shortest distance, Å": 1.9}]}, "doubts": ["Some of these results are doubtful; see the notes after them."], "notes_on_the_results": {"doubts": ["A host atom has moved 2.52 Å from its site, so the name says only how the defect began, and the method is less reliable for it.", "Another form lies within 0.04 eV, and may be the real one."]}}, {"defect": "C in a hole 2.0 Å from a vacancy on the Al site 18e", "the added resistivity in the dilute limit, in µΩ·cm per at.%, as a mean over directions": {"r²SCAN": 43.0, "PBEsol": 42.7, "RPBE": 42.9, "LAK": 42.7}, "the methods' range, as % of their mean": 1, "that resistivity along each axis, in r²SCAN": {"a": 44.2, "c": 40.7}, "that resistivity from the small cell, in r²SCAN": {"relaxed": 44.1, "with the host's atoms left on their sites": 47.5}, "the relaxed defect, in r²SCAN": {"nearest atoms' distances from it, Å (and those of their sites in the perfect crystal)": ["1 Al at 1.96 (1.87)", "1 Al at 1.96 (2.01)", "1 Al at 1.97 (1.99)", "1 Mo at 2.02 (1.95)", "1 Al at 2.06 (1.96)"], "largest move of a host atom, Å": 0.2, "distance from the site's middle, Å": 2.03, "swelling of the crystal at a fixed number of sites, Å³, from the stress": 3.5}, "search": {"starts": 7, "of which ended in this form": 1, "next lowest ends, in r²SCAN": [{"eV higher, in the large cell": 0.13, "nearest atoms": {"Al": 4, "Mo": 1}, "shortest distance, Å": 1.96}, {"eV higher, in the small cell": 0.5, "nearest atoms": {"Mo": 1, "Al": 3}, "shortest distance, Å": 1.93}, {"eV higher, in the small cell": 0.6, "nearest atoms": {"Al": 4, "Mo": 1}, "shortest distance, Å": 1.93}]}}, {"defect": "C begun on the Mo site, with a host atom displaced", "the added resistivity in the dilute limit, in µΩ·cm per at.%, as a mean over directions": {"r²SCAN": 78.7, "PBEsol": 78.0, "RPBE": 79.2, "LAK": 79.4}, "the methods' range, as % of their mean": 2, "that resistivity along each axis, in r²SCAN": {"a": 82.2, "c": 71.8}, "that resistivity from the small cell, in r²SCAN": {"relaxed": 79.4, "with the host's atoms left on their sites": 87.6}, "the relaxed defect, in r²SCAN": {"nearest atoms' distances from it, Å (and those of their sites in the perfect crystal)": ["1 Al at 1.99 (4.06)", "1 Al at 2.01 (2.00)", "1 Al at 2.03 (1.91)", "1 Al at 2.03 (2.02)", "1 Al at 2.05 (1.99)", "1 Al at 2.17 (2.26)"], "largest move of a host atom, Å": 2.36, "distance from the site's middle, Å": 1.7, "swelling of the crystal at a fixed number of sites, Å³, from the stress": 6.3}, "search": {"starts": 10, "of which ended in this form": 1, "next lowest ends, in r²SCAN": [{"eV higher, in the large cell": 0.03, "nearest atoms": {"Al": 6}, "shortest distance, Å": 1.99}, {"eV higher, in the large cell": 0.08, "nearest atoms": {"Al": 6}, "shortest distance, Å": 1.95}, {"eV higher, in the small cell": 0.11, "nearest atoms": {"Al": 5}, "shortest distance, Å": 1.97}]}, "doubts": ["Some of these results are doubtful; see the notes after them."], "notes_on_the_results": {"doubts": ["A host atom has moved 2.36 Å from its site, so the name says only how the defect began, and the method is less reliable for it.", "Another form lies within 0.04 eV, and may be the real one."]}}], "where it sits": {"about": "Each place's energy over the lowest one's, in eV, with any host atom that it replaces returned to the crystal. Vibrations are left out, and this doesn't say how much dissolves. The energies depend on the host's chemical potentials, and are given at the two outer bounds, where one of its own point defects costs nothing. A compound that forms a second phase first can stop an eV or more short of either. A functional is left out if those defects lack it, or if in it they would form by themselves. A place that is lowest at both bounds is lowest at any composition, and otherwise these don't settle it.", "at the bound that is rich in Al": {"between the sites": {"r²SCAN": 0.18, "PBEsol": 0.2, "RPBE": 0.18}, "begun on the Al site 12c, with a host atom displaced": {"r²SCAN": 1.43, "PBEsol": 1.33, "RPBE": 1.29}, "in a hole 2.0 Å from a vacancy on the Al site 18e": {"r²SCAN": 1.27, "PBEsol": 1.22, "RPBE": 1.14}, "begun on the Mo site, with a host atom displaced": {"r²SCAN": 0.0, "PBEsol": 0.0, "RPBE": 0.0}}, "at the bound that is rich in Mo": {"between the sites": {"r²SCAN": 0.0, "PBEsol": 0.0, "RPBE": 0.0}, "begun on the Al site 12c, with a host atom displaced": {"r²SCAN": 0.71, "PBEsol": 0.62, "RPBE": 0.62}, "in a hole 2.0 Å from a vacancy on the Al site 18e": {"r²SCAN": 0.55, "PBEsol": 0.5, "RPBE": 0.46}, "begun on the Mo site, with a host atom displaced": {"r²SCAN": 2.55, "PBEsol": 2.37, "RPBE": 2.28}}, "halfway between those": {"between the sites": {"r²SCAN": 0.0, "PBEsol": 0.0, "RPBE": 0.0}, "begun on the Al site 12c, with a host atom displaced": {"r²SCAN": 0.98, "PBEsol": 0.88, "RPBE": 0.87}, "in a hole 2.0 Å from a vacancy on the Al site 18e": {"r²SCAN": 0.82, "PBEsol": 0.76, "RPBE": 0.71}, "begun on the Mo site, with a host atom displaced": {"r²SCAN": 1.18, "PBEsol": 1.09, "RPBE": 1.05}}}, "series": ["The resistivity of C between the sites in conductors for wiring", "The resistivity of foreign atoms between the sites of Al5Mo", "The resistivity of C in place of an atom in conductors for wiring", "The resistivity of foreign atoms on the Al site 12c of Al5Mo", "The resistivity of foreign atoms on the Al site 18e of Al5Mo", "The resistivity of foreign atoms on the Mo site of Al5Mo"], "structures, in r²SCAN": {"crystal": {"primitive vectors, Å": [[-4.9036, 0.0, 0.0], [2.4518, -4.2467, 0.0], [2.4518, 1.4156, 8.7385]], "atoms, Å": ["Al 0 -2.8311 0.0601", "Al -1.6847 0 6.5539", "Al 1.6847 -2.8311 2.1846", "Al 0 -2.8311 4.3092", "Al -0.8423 -1.3721 2.1846", "Al 0 0 8.6784", "Al 0.8423 -1.459 6.5539", "Al 0 0 4.4294", "Al -3.2941 -0.0434 2.1846", "Al 3.2941 -2.7877 6.5539", "Mo 2.4518 -1.4156 4.3693", "Mo 0 0 0"], "supercell, in primitive vectors": [[2, -1, 1], [-2, -1, 1], [-2, -3, -1]]}, "C between the sites": {"place in the crystal, Å": [0.0, 0.0, 6.554], "nearest atoms, from there": ["C 0 0 0", "Al 0.952 1.65 0", "Al -1.905 0 0", "Al 0.952 -1.65 0", "Al 0 0 1.974", "Al 0 0 -1.974", "Al -1.605 -2.78 0", "Al -1.605 2.78 0", "Al 3.21 0 0", "Al 2.456 -1.416 2.238", "Al -2.454 -1.419 2.238", "Al 2.456 1.416 -2.238", "Al -2.454 1.419 -2.238", "Al -0.002 2.835 2.238", "Al -0.002 -2.835 -2.238", "Mo 2.529 1.463 2.225", "Mo -2.531 1.458 2.225", "Mo 0.003 -2.921 2.225", "Mo -2.531 -1.458 -2.225", "Mo 0.002 2.921 -2.225", "Mo 2.529 -1.463 -2.225", "Al -4.108 1.496 0.013", "Al 0.758 4.305 -0.013", "Al 3.349 2.809 0.013", "Al -4.108 -1.496 -0.013", "Al 0.758 -4.305 0.013", "Al 3.349 -2.809 -0.013"]}, "C begun on the Al site 12c, with a host atom displaced": {"place in the crystal, Å": [0.0, -2.831, 0.06], "nearest atoms, from there": ["Al 0.253 0.015 0.051", "C -1.417 -0.005 1.081", "Al -2.36 1.406 -0.132", "Al -1.577 -0.047 -2.27", "Al 0.817 -1.379 -2.256", "Al 0.772 1.418 -2.25", "Al -0.878 1.512 2.173", "Al -0.892 -1.576 2.155", "Al 2.49 1.385 -0.102", "Al 0.014 -2.854 -0.145", "Mo 2.48 -1.457 -0.15", "Mo 0.041 2.887 -0.093", "Mo -2.48 -1.481 -0.116", "Al 1.591 -2.61 2.101", "Al 1.578 2.611 2.126", "Al -3.148 -0.008 2.168", "Al -1.597 2.882 -2.259", "Al 3.292 -0.044 -2.271", "Al -1.68 -2.849 -2.265", "Al 0.07 0.039 4.226", "Mo 0.009 0.002 -4.454", "Al 3.965 -1.395 2.111", "Al 3.977 1.408 2.139", "Al -0.739 4.249 2.127", "Al -0.761 -4.266 2.118", "Al -3.298 2.807 2.159", "Al -3.324 -2.798 2.137"]}, "C in a hole 2.0 Å from a vacancy on the Al site 18e": {"place of the site that lost its atom, Å": [-1.685, 0.0, 6.554], "nearest atoms, from there": ["C 0.895 -1.394 -1.168", "Al 1.582 0.026 2.045", "Al 0.105 2.592 0.019", "Al -2.278 1.379 0.007", "Al 0.068 -2.694 0.064", "Al -0.767 -1.346 2.213", "Al 1.721 0.102 -2.13", "Al -2.348 -1.431 -0.001", "Al -0.786 1.395 -2.246", "Mo -0.798 -1.44 -2.268", "Mo -0.799 1.452 2.264", "Al 2.468 -1.422 -0.005", "Al 2.574 1.462 0.024", "Al -3.211 0.009 2.128", "Al -3.219 -0.001 -2.124", "Mo 1.681 2.81 -2.182", "Al 1.686 2.812 2.252", "Mo 1.681 -2.846 2.215", "Al 1.764 -2.88 -2.296", "Al 0.841 1.378 4.38", "Al -1.615 0.039 4.39", "Al 0.898 1.392 -4.376", "Al 0.907 -1.411 4.37", "Al -1.628 -0.033 -4.402", "Al 0.848 -1.364 -4.424", "Al -0.759 4.209 -2.093", "Al -0.754 4.221 2.109"]}, "C begun on the Mo site, with a host atom displaced": {"place in the crystal, Å": [2.452, -1.416, 4.369], "nearest atoms, from there": ["Al -0.069 -0.234 -0.26", "C -0.742 1.243 0.884", "Al -1.591 -0.086 2.16", "Al 0.775 1.361 2.203", "Al 1.61 0.062 -2.225", "Al 0.871 -1.421 2.219", "Al -0.846 1.331 -2.31", "Al 2.492 -1.435 -0.064", "Al -2.471 -1.521 -0.135", "Al -0.061 2.912 -0.097", "Al -0.017 -2.918 0.075", "Al 2.553 1.423 0.054", "Al -2.554 1.496 0.006", "Al 1.485 -2.77 -2.184", "Al -1.574 2.788 2.152", "Al -3.205 0.029 -2.157", "Al 1.645 2.777 -2.17", "Al 3.225 -0.052 2.173", "Al -1.654 -2.798 2.18", "Al 0.014 -0.015 4.386", "Al -0.001 -0.085 -4.39", "Al -0.873 -4.044 -2.21", "Al -4.052 -1.356 2.184", "Al -3.214 2.839 -2.205", "Al 0.833 4.211 2.216", "Al 4.086 1.371 -2.205", "Al 3.235 -2.848 2.205"]}}, "run_times": ["r²SCAN relaxation of the perfect crystal in our DFT code (12 atoms): 57 s on 8 vCPUs (AMD EPYC).", "r²SCAN relaxations from several starts, without symmetry, in our DFT code, 5 runs (96 to 97 atoms): 346 to 4,789 s each on 16 vCPUs (AMD EPYC, AMD EPYC 9755, AMD EPYC 9R45, Intel Xeon).", "r²SCAN relaxation in our DFT code, 9 runs (192 to 193 atoms): 194 to 738 s each on 16 vCPUs (AMD EPYC, AMD EPYC 9R45, Intel Xeon, Intel Xeon 6975P-C).", "r²SCAN search for lower electronic states in our DFT code, 4 runs (96 to 97 atoms): 781 to 1,468 s each on 16 vCPUs (AMD EPYC, Intel Xeon, Intel Xeon 6975P-C).", "PBEsol stresses of the perfect crystal, for its volume, in our DFT code (12 atoms): 118 s on 8 vCPUs (AMD EPYC).", "PBEsol search for lower electronic states in our DFT code, 4 runs (96 to 97 atoms): 278 to 763 s each on 16 vCPUs (AMD EPYC, AMD EPYC 9755, Intel Xeon 6975P-C).", "RPBE stresses of the perfect crystal, for its volume, in our DFT code (12 atoms): 119 s on 8 vCPUs (AMD EPYC).", "RPBE search for lower electronic states in our DFT code, 4 runs (96 to 97 atoms): 492 to 987 s each on 16 vCPUs (AMD EPYC 9755, Intel Xeon, Intel Xeon Platinum 8488C).", "r²SCAN residual resistivity in our DFT code, 11 runs (96 to 193 atoms): 258 to 1,311 s each on 16 vCPUs (AMD EPYC, Intel Xeon, Intel Xeon 6975P-C, Intel Xeon Platinum 8488C).", "PBEsol residual resistivity in our DFT code, 4 runs (192 to 193 atoms): 203 to 408 s each on 16 vCPUs (AMD EPYC, Intel Xeon).", "RPBE residual resistivity in our DFT code, 4 runs (192 to 193 atoms): 213 to 594 s each on 16 vCPUs (AMD EPYC, Intel Xeon, Intel Xeon 6975P-C).", "LAK stresses of the perfect crystal, for its volume, in our DFT code (12 atoms): 163 s on 8 vCPUs (Intel Xeon).", "LAK residual resistivity in our DFT code, 4 runs (192 to 193 atoms): 347 to 530 s each on 16 vCPUs (AMD EPYC, Intel Xeon Platinum 8488C).", "r²SCAN single point on the perfect supercell in our DFT code, 2 runs (96 to 192 atoms): 33 to 34 s each on 16 vCPUs (AMD EPYC).", "PBEsol single point on the perfect supercell in our DFT code (192 atoms): 24 s on 16 vCPUs (AMD EPYC).", "RPBE single point on the perfect supercell in our DFT code (192 atoms): 48 s on 16 vCPUs (Intel Xeon).", "r²SCAN stresses of the perfect crystal, for its volume, in our DFT code (12 atoms): 168 s on 8 vCPUs (Intel Xeon)."]}